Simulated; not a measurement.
{"material": "amorphous SiO₂/largely crystalline HfO₂ with an oxide layer of C", "family": "dipole layers between amorphous silica and largely crystalline hafnia", "design": {"dopant": "C", "codopant": null, "share": 50}, "added_cations_1e14_per_cm2": {"C": 7.26}, "method": "Learned potentials made this structure. NEP89 quenched the two films, and PET-MAD relaxed them, and then, with every mass set to 25 u, melted the middle of the stack at 5000 K, held it at 3200 K for 4.5 ps, cooled it to 1400 K in 9 ps and then to 100 K, and relaxed it. r²SCAN at 500 eV (PAW, Γ point, dipole correction) then relaxed it for up to 12 steps, towards 0.12 eV/Å. Atoms tagged 0 stayed where the potentials put them, and those tagged 2 moved as one body. The undoped stacks' and crystalline oxides' values were calculated beforehand in the DFT code, with the same PAW files. A threshold shift is the vacuum step of a blank, which is the same stack with a layer of HfO₂, less this stack's. In trials with C alone, no chain of bonds joined the silica to the hafnia in 12 of 16 cells. The shift of such a cell is that of two separate faces with the oxide between them, and not of a bonded gate stack. About half of the carbon was free CO₂.", "check_against_measurements": "This method missed its check: for six elements, differences between mean shifts were 0.32 V off, where 0.25 was allowed and predicting no change gives 0.44. That supports a large change's direction, and not its size. The other quantities are unchecked. No measured shift was compared for C.", "limits": "There is no silicon channel, gate metal or fixed charge, and the layer was put at the interface by hand. The potentials have no explicit long-range electrostatics. PET-MAD's energies favour large dipoles more than r²SCAN's do, so it probably exaggerates differences between layers. The slab's free faces can set its gap. The melt's height is fixed by an assumed volume for each oxide, which the added thickness mostly repeats.", "note": "This is one small glass. Its step scatters from glass to glass by 0.6 to 1.2 V, depending on the layer, so only the mean of many is a prediction. A state's shares are as the DFT code divides it among the atoms, and another division would give other shares.", "zero_of_the_shifts": "The blank only adds HfO₂ to HfO₂, which should shift nothing, yet its vacuum step lies 0.26 ± 0.05 V from that of the stack with no layer, for an unknown cause. So the zero of these shifts is unsure by about that much, and those from the blank were mostly more negative than the measured ones.", "r2SCAN": {"vacuum_step_hafnia_less_silica_eV": -3.457, "slab_gap_eV": 2.525, "highest_filled_state_shares": {"O": 0.96, "Si": 0.04, "Hf": 0.0, "C": 0.0}, "lowest_empty_state_shares": {"O": 0.39, "Si": 0.0, "Hf": 0.57, "C": 0.04}, "threshold_shift_V": 1.602, "largest_force_left_eV_per_angstrom": 1.015, "dopants": {"C": {"effective_coordination_number": 2.34, "oxygen_bond_angstrom": 1.204, "share_of_its_oxygens_on_Si": 0.05, "share_of_its_oxygens_on_Hf": 0.53}}, "Si_O_Si_bridges": 48, "oxygens_on_one_Si": 1, "O_O_bonds": 0}, "structure_from_the_learned_potentials": {"cell_angstrom": [10.5, 10.5, 30.0], "elements": "O O O O O O O O O O Si O O Si O Si O Si Si Si O O Si O Si Si O O O O O O O O O Si Si Si Si O O O O Si Si Si Si O O O O O O Si O Si Si Si O Si Si O O O Si O O O O O O O Hf O O Hf O O O Hf Hf O Hf O Hf Hf Hf Hf O Hf O O Hf O O O Hf Hf Hf O O O O O O O O O O O O Hf Hf O Hf Hf O O O Hf O O Hf O O O O O Hf O O O O O O Hf O O Hf O O O O Hf O O O O O O O O C O C C O C O C O O O O O C C C", "tags": "000000101001100110010111001110000001011111110011010100101011101010111111111211222211112211212122112222211112221211221211111121212122122122112222111111111111111111111111", "positions_angstrom": [[5.554, 1.892, 6.077], [6.562, 4.452, 5.569], [10.26, 9.547, 7.514], [0.335, 1.472, 8.633], [4.855, 10.169, 7.442], [3.696, 0.195, 5.101], [9.598, 4.608, 11.549], [0.95, 10.071, 5.188], [1.447, 8.689, 12.199], [6.982, 8.707, 7.542], [5.445, 3.518, 6.371], [3.311, 7.53, 13.37], [4.638, 1.053, 11.324], [2.313, 3.588, 6.005], [0.058, 5.784, 7.78], [3.613, 6.985, 9.457], [2.157, 5.811, 12.098], [0.138, 5.9, 6.166], [1.889, 1.726, 8.237], [4.426, 7.778, 12.246], [4.656, 7.613, 8.347], [2.098, 7.033, 8.855], [1.666, 7.244, 12.966], [7.972, 3.754, 9.525], [2.177, 0.62, 5.561], [10.296, 10.442, 8.843], [7.057, 4.319, 11.922], [1.996, 0.763, 11.751], [8.729, 2.164, 11.447], [8.821, 9.131, 5.484], [3.919, 3.954, 5.913], [5.776, 3.847, 7.961], [0.394, 7.495, 5.816], [2.238, 0.575, 7.169], [6.264, 9.827, 5.301], [5.659, 10.266, 11.272], [7.304, 8.705, 5.929], [3.147, 1.678, 11.04], [0.808, 6.072, 9.176], [8.11, 6.737, 11.754], [8.861, 0.139, 9.597], [6.421, 5.792, 9.891], [3.756, 7.912, 10.767], [2.586, 4.766, 10.931], [7.601, 5.665, 6.011], [6.919, 4.729, 8.765], [8.664, 0.573, 11.171], [5.196, 9.202, 12.409], [7.612, 5.646, 7.634], [3.785, 5.448, 10.012], [9.173, 5.46, 5.565], [9.928, 10.427, 11.98], [2.057, 3.175, 7.552], [10.387, 9.056, 5.972], [0.839, 9.76, 9.885], [5.102, 0.3, 5.957], [6.742, 5.879, 11.494], [5.566, 8.991, 8.307], [1.343, 4.693, 9.863], [0.948, 10.021, 11.493], [8.351, 3.671, 11.122], [7.103, 7.134, 5.474], [5.524, 6.564, 12.277], [1.957, 2.213, 5.139], [9.672, 6.24, 11.648], [1.336, 4.87, 5.655], [5.747, 9.583, 9.796], [0.034, 6.751, 12.902], [3.018, 3.27, 11.428], [10.277, 6.771, 10.218], [2.926, 1.595, 9.442], [7.181, 0.162, 11.647], [4.935, 2.798, 19.561], [4.775, 4.354, 20.95], [8.463, 9.535, 21.136], [1.389, 7.221, 23.367], [2.895, 6.672, 19.121], [4.678, 8.174, 17.157], [8.388, 5.855, 24.842], [10.139, 4.556, 24.471], [4.891, 1.972, 23.37], [4.891, 5.852, 24.839], [10.34, 5.219, 20.732], [8.37, 4.657, 20.787], [1.49, 2.603, 19.193], [6.529, 0.191, 20.756], [6.637, 9.805, 24.469], [6.641, 4.559, 24.47], [1.423, 1.641, 21.271], [8.138, 2.916, 19.609], [6.637, 8.332, 23.077], [6.198, 6.707, 19.132], [1.388, 1.97, 23.371], [1.365, 6.874, 21.222], [1.387, 8.661, 24.892], [8.386, 0.603, 24.846], [4.943, 8.239, 19.51], [10.313, 0.455, 20.728], [10.136, 9.806, 24.47], [3.14, 3.082, 23.085], [10.139, 3.082, 23.083], [8.386, 8.662, 24.889], [4.892, 3.412, 24.896], [0.247, 6.166, 19.014], [7.586, 5.054, 15.94], [4.795, 6.954, 21.223], [3.391, 4.169, 18.717], [4.885, 0.603, 24.842], [10.139, 8.332, 23.08], [3.138, 8.333, 23.08], [9.003, 8.363, 15.671], [8.388, 7.22, 23.364], [3.17, 5.573, 20.814], [8.35, 1.58, 21.148], [4.888, 7.22, 23.365], [3.14, 4.556, 24.472], [1.642, 4.269, 20.632], [1.389, 5.851, 24.84], [6.545, 4.083, 19.241], [6.461, 5.559, 20.635], [6.005, 7.481, 15.392], [1.28, 9.556, 21.021], [1.388, 8.087, 19.529], [4.846, 3.27, 17.324], [8.389, 3.413, 24.896], [4.793, 9.616, 21.11], [10.136, 5.803, 22.884], [1.064, 3.69, 17.61], [8.389, 1.97, 23.371], [6.547, 1.595, 19.281], [1.388, 3.41, 24.899], [3.131, 0.554, 22.885], [4.921, 1.638, 21.257], [3.139, 5.805, 22.885], [10.134, 0.554, 22.886], [3.075, 0.184, 20.774], [4.888, 8.66, 24.893], [6.636, 0.554, 22.885], [1.693, 5.524, 17.634], [8.452, 3.434, 17.35], [1.386, 0.602, 24.844], [6.64, 5.804, 22.882], [6.641, 3.083, 23.082], [3.137, 9.808, 24.47], [8.666, 7.302, 21.016], [9.786, 8.705, 19.636], [6.624, 2.469, 14.788], [1.429, 7.693, 16.99], [4.486, 3.06, 14.114], [3.063, 9.205, 19.277], [10.259, 0.786, 16.263], [8.023, 10.116, 14.516], [7.998, 4.243, 16.634], [1.358, 7.859, 14.726], [9.544, 0.787, 17.161], [5.346, 7.815, 16.267], [6.472, 9.4, 19.268], [1.229, 7.203, 15.783], [3.294, 1.577, 19.279], [4.0, 4.168, 17.482], [0.986, 5.923, 15.767], [10.098, 3.101, 19.833], [3.598, 5.06, 16.695], [0.688, 0.78, 18.983], [8.749, 0.799, 18.022], [8.518, 9.229, 15.068], [8.944, 8.476, 20.578], [5.553, 2.767, 14.446]]}, "structure_after_r2SCAN": {"cell_angstrom": [10.5, 10.5, 30.0], "elements": "O O O O O O O O O O Si O O Si O Si O Si Si Si O O Si O Si Si O O O O O O O O O Si Si Si Si O O O O Si Si Si Si O O O O O O Si O Si Si Si O Si Si O O O Si O O O O O O O Hf O O Hf O O O Hf Hf O Hf O Hf Hf Hf Hf O Hf O O Hf O O O Hf Hf Hf O O O O O O O O O O O O Hf Hf O Hf Hf O O O Hf O O Hf O O O O O Hf O O O O O O Hf O O Hf O O O O Hf O O O O O O O O C O C C O C O C O O O O O C C C", "tags": "000000101001100110010111001110000001011111110011010100101011101010111111111211222211112211212122112222211112221211221211111121212122122122112222111111111111111111111111", "positions_angstrom": [[5.554, 1.892, 6.077], [6.562, 4.452, 5.569], [10.26, 9.547, 7.514], [0.335, 1.472, 8.633], [4.855, 10.169, 7.442], [3.696, 0.195, 5.101], [9.604, 4.58, 11.518], [0.95, 10.071, 5.188], [1.42, 8.651, 12.265], [6.982, 8.707, 7.542], [5.445, 3.518, 6.371], [3.345, 7.505, 13.331], [4.66, 1.026, 11.271], [2.313, 3.588, 6.005], [0.058, 5.784, 7.78], [3.617, 6.968, 9.435], [2.189, 5.74, 12.106], [0.138, 5.9, 6.166], [1.889, 1.726, 8.237], [4.437, 7.778, 12.195], [4.656, 7.613, 8.347], [2.107, 7.009, 8.838], [1.694, 7.154, 12.924], [7.97, 3.739, 9.512], [2.177, 0.62, 5.561], [10.296, 10.442, 8.843], [7.067, 4.315, 11.907], [2.042, 0.708, 11.772], [8.708, 2.151, 11.467], [8.821, 9.131, 5.484], [3.919, 3.954, 5.913], [5.776, 3.847, 7.961], [0.394, 7.495, 5.816], [2.238, 0.575, 7.169], [6.264, 9.827, 5.301], [5.684, 10.253, 11.256], [7.304, 8.705, 5.929], [3.164, 1.642, 11.034], [0.826, 6.047, 9.158], [8.123, 6.719, 11.74], [8.865, 0.136, 9.611], [6.423, 5.795, 9.88], [3.72, 7.906, 10.745], [2.614, 4.725, 10.909], [7.601, 5.665, 6.011], [6.919, 4.729, 8.765], [8.68, 0.558, 11.18], [5.199, 9.196, 12.391], [7.612, 5.646, 7.634], [3.8, 5.433, 10.003], [9.173, 5.46, 5.565], [9.952, 10.44, 11.994], [2.057, 3.175, 7.552], [10.387, 9.056, 5.972], [0.83, 9.748, 9.901], [5.102, 0.3, 5.957], [6.754, 5.871, 11.469], [5.566, 8.991, 8.307], [1.364, 4.67, 9.856], [0.963, 9.986, 11.51], [8.35, 3.654, 11.098], [7.103, 7.134, 5.474], [5.527, 6.566, 12.22], [1.957, 2.213, 5.139], [9.675, 6.21, 11.604], [1.336, 4.87, 5.655], [5.788, 9.555, 9.8], [0.043, 6.687, 12.862], [3.037, 3.234, 11.438], [10.303, 6.755, 10.203], [2.912, 1.583, 9.448], [7.202, 0.136, 11.689], [5.375, 1.267, 18.967], [5.212, 2.801, 20.393], [8.841, 7.976, 20.637], [1.836, 5.691, 22.789], [3.384, 5.194, 18.509], [5.0, 6.813, 16.64], [8.836, 4.325, 24.264], [10.586, 3.026, 23.893], [5.338, 0.442, 22.792], [5.338, 4.322, 24.261], [10.748, 3.832, 20.111], [8.756, 3.174, 20.311], [1.813, 1.198, 18.675], [7.004, -1.314, 20.164], [7.084, 8.274, 23.891], [7.089, 3.029, 23.892], [1.778, 0.137, 20.664], [8.63, 1.486, 18.999], [7.085, 6.802, 22.499], [6.643, 5.176, 18.559], [1.835, 0.44, 22.793], [1.854, 5.375, 20.659], [1.835, 7.131, 24.314], [8.834, -0.927, 24.268], [5.429, 6.729, 18.95], [10.712, -1.16, 20.203], [10.584, 8.276, 23.892], [3.587, 1.552, 22.507], [10.586, 1.552, 22.505], [8.833, 7.132, 24.311], [5.34, 1.882, 24.318], [0.791, 4.749, 18.405], [8.041, 4.491, 15.162], [5.24, 5.427, 20.65], [3.93, 2.736, 18.179], [5.333, -0.927, 24.264], [10.586, 6.802, 22.502], [3.586, 6.803, 22.502], [9.27, 7.03, 15.838], [8.836, 5.69, 22.786], [3.608, 4.052, 20.213], [8.902, 0.136, 20.541], [5.335, 5.69, 22.787], [3.587, 3.026, 23.894], [2.073, 2.784, 20.125], [1.837, 4.321, 24.262], [6.988, 2.546, 18.661], [6.88, 4.012, 20.066], [6.334, 6.447, 14.775], [1.785, 8.103, 20.38], [1.889, 6.616, 18.934], [5.261, 1.737, 16.75], [8.837, 1.883, 24.318], [5.303, 8.095, 20.559], [10.583, 4.273, 22.306], [1.67, 2.294, 17.003], [8.836, 0.439, 22.793], [7.03, 0.085, 18.721], [1.835, 1.88, 24.321], [3.578, -0.976, 22.307], [5.342, 0.094, 20.659], [3.586, 4.275, 22.307], [10.582, -0.976, 22.308], [3.581, -1.3, 20.207], [5.336, 7.13, 24.315], [7.083, -0.976, 22.307], [2.184, 4.139, 17.0], [9.098, 3.378, 16.896], [1.833, -0.928, 24.266], [7.088, 4.274, 22.304], [7.089, 1.553, 22.504], [3.584, 8.277, 23.892], [9.137, 5.762, 20.443], [10.242, 7.252, 19.158], [7.701, 1.639, 14.498], [1.67, 6.797, 16.851], [5.557, 2.087, 13.738], [3.594, 7.743, 18.747], [10.522, 0.311, 15.216], [8.439, 8.702, 14.46], [8.566, 3.943, 16.032], [1.444, 7.3, 14.723], [9.764, 0.508, 16.044], [5.675, 6.621, 15.693], [6.973, 7.881, 18.697], [1.562, 6.446, 15.614], [3.612, 0.13, 18.731], [4.474, 2.688, 16.92], [1.621, 5.157, 15.351], [10.508, 2.126, 19.028], [4.085, 3.581, 16.124], [0.508, -0.347, 18.438], [8.964, 0.686, 16.887], [8.866, 7.853, 15.122], [9.373, 6.954, 20.042], [6.626, 1.858, 14.104]]}, "run_times": ["melt and quench of 2 cells with the learned potential PET-MAD, 64 runs (168 atoms): 2,936 to 5,599 s each on 4 vCPUs (AMD EPYC).", "r²SCAN relaxation, 125 runs (168 atoms): 223 to 1,000 s each on 16 vCPUs (AMD EPYC, Intel Xeon).", "HSE06 single point, 3 runs (168 atoms): 396 to 629 s each on 16 vCPUs (AMD EPYC).", "r²SCAN relaxation (168 atoms): 431 s on 16 vCPUs (AMD EPYC)."]}